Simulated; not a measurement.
{"formula": "Cs2KCrF6", "space_group": "Fm-3m", "property": "magnetic ground state among collinear orders", "method": {"name": "r²SCAN+U (U = 1 eV on Cr)", "program": "dft", "known_error": "On oxides and halides with a U in our tests, it told rightly whether a magnet has a net moment or is an antiferromagnet in 158 of 184, missed measured ordered moments by 0.3 μB on average, and gave an order to 10 of 11 that really have none. Its competing phases and elements may have used one too. Put on one zero, their energies agreed within 0.13 meV per atom in nine of ten, but about one magnetic run in fifty ended in another state."}, "notes": ["The moments are spins alone, and a site's is that within a sphere whose radius is about 0.4 of its atom's shortest bond.", "In our tests on five chlorides and bromides, the gap in r²SCAN with a U was up to 1.5 eV too narrow. We have tested no fluoride, whose gap may be several eV too narrow."], "caution": "Some of these results are doubtful; see the notes after them.", "values": {"magnetic_order": "ferromagnetic", "kind_of_order_is_decided_in_this_method": false, "net_moment_μB_per_formula_unit": 3.0, "magnetisation_T": 0.19, "site_moments_μB": {"Cr": 2.42}, "list_of_orders": [{"order": "spins opposed in 2/3 of the Cr–Cr pairs at 6.36 Å", "energy_meV_per_magnetic_atom": -0.1}, {"order": "spins opposed in half of the Cr–Cr pairs at 6.36 Å", "energy_meV_per_magnetic_atom": -0.1}, {"order": "parallel spins", "energy_meV_per_magnetic_atom": 0}, {"order": "no moments", "energy_meV_per_magnetic_atom": 3890}]}, "structure": {"cell": {"a": 8.994}, "sites": [["Cs", "8c", 0.25, 0.25, 0.25], ["K", "4a", 0, 0, 0], ["Cr", "4b", 0.5, 0.5, 0.5], ["F", "24e", 0.2861, 0, 0]], "relaxed_in": "r²SCAN+U (U = 1 eV on Cr)", "starting_structure": "a measured one from the Crystallography Open Database"}, "ground_state": {"method": "r²SCAN+U", "program": "dft", "energy_above_hull_meV_per_atom": 0}, "notes_on_the_results": {"notes": ["By their coarse meshes of k-points, the list's energies can be several meV off.", "The lowest orders that were compared lie within 1 meV per magnetic atom of each other, so in this method the crystal would order only below about 10 K, if at all, unless other pairs of spins couple more strongly.", "The magnetic order is undecided, since the lowest states are too close to rank with confidence. One of them has opposed spins and no net moment, and the values are for another.", "No state is clearly lower than this one, of those found from four collinear starts. The list's distances and energies, per Cr, are from rougher runs with fewer k-points, on the structure relaxed from parallel spins. With the full k-points, and relaxed only where that promised a gain, the best other state lies 0.1 meV per Cr lower. That is so slight that parallel spins are shown by convention. In the rougher runs, an opposed order at −0.1 meV per Cr has a gap in r²SCAN+U that is 0.10 eV wider than parallel spins'. In the list, the state at +3890 is a metal."]}}